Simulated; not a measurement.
{"material": "amorphous Hf₅₃Si₂₄Al₂₃ oxide", "family": "amorphous high-κ oxides", "design": {"base": "Hf", "second": "Al", "second_percent": 23, "third": "Si", "third_percent": 24, "fourth": null, "fourth_percent": 0, "nitrogen": 0}, "nominal_atomic_percent": {"Al": 7.97, "Hf": 18.37, "O": 65.34, "Si": 8.32}, "method": "The learned potential PET-MAD-S 1.6 cooled 6 melts of about 99 atoms (starting temperature 4300 to 4500 K) at 95 to 99 K/ps, with its pressure corrected to DFT's, to 45% of their starting temperature, and then to 300 K in a few ps. r²SCAN+rVV10 then relaxed each glass's atoms and volume at 0 K. Springs kept the hot anions from pairing. So fast a quench leaves more disorder than a real glass has, and the composition may really crystallise or unmix. VASP then calculated the cells in r²SCAN+rVV10 at one k-point, without spin. A learned potential proposes how the ions follow a strain or a field, and directions in which it slides are pinned. That can leave one cell's modulus a fifth too high. The moduli are Voigt's averages, an upper bound. Neighbours are counted within 1.32 times the cation's usual distance to its three nearest anions, and their means are over the cations. The mean bond length averages each kind of bond's median. The formation energy is from the elements' crystals and molecules, with no correction. The electrons' responses are plain r²SCAN's. The spectrum is of independent electrons on a finer mesh, with the empty bands raised by HSE06's shift. Tauc's line is fitted where α is 30,000 to 200,000 per cm, and no gap is given where it ends well below the cells' lowest transitions. The index is at 633 nm, from ε∞ in a finite field, with that spectrum's dispersion.", "check_against_measurements": {"summary": "Against measurements on dense films and bulk glasses of oxides and oxynitrides, this method's mean error, and its root-mean-square error in a change, were: density 1% low and 5% (45 cases); Young's modulus 18% low and 21% (29 cases); index 1% high and 3% (34 cases); dielectric constant κ 3% low and 37% (76 cases); Tauc gap 13% low and 23% (31 cases, and 1 with no value). Over amorphous materials of all sorts, they were 1% high and 2% for 50 bond lengths, and 1% high and 13% for 53 coordination numbers. No formation energy or thermal conductivity was compared.", "properties": {"density": {"bar": "met", "least_change_taken_as_resolved": "12%"}, "Young's modulus": {"bar": "missed, with an error in a change of 21% (23% among films), against a bar of 11% and 64% for predicting no change", "least_change_taken_as_resolved": "26%"}, "refractive index": {"bar": "missed, with an error in a change of 4.1% among films, against a bar of 3.5% and 19% for predicting no change", "least_change_taken_as_resolved": "7%"}, "dielectric constant κ": {"bar": "missed, with an error in a change of 37% (45% among films), against a bar of 15% and 90% for predicting no change", "least_change_taken_as_resolved": "57%"}, "Tauc gap": {"bar": "missed, with an error in a change of 23%, against a bar of 9% and 39% for predicting no change", "least_change_taken_as_resolved": "26%"}, "mean bond length": {"bar": "missed, with an error in a change of 2.7% among films, against a bar of 2% and 22% for predicting no change", "least_change_taken_as_resolved": "4%"}, "mean coordination number": {"bar": "missed, with an error in a change of 13% (15% among films), against a bar of 10% and 69% for predicting no change", "least_change_taken_as_resolved": "17%"}}}, "density_g_per_cm3": {"mean": 6.421, "standard_error": 0.081, "cells": 6}, "youngs_modulus_gpa": {"mean": 120.133, "standard_error": 7.626, "cells": 6}, "refractive_index": {"mean": 1.86, "standard_error": 0.011, "cells": 4}, "static_dielectric_constant": {"mean": 12.417, "standard_error": 0.848, "cells": 4}, "tauc_gap_ev": {"mean": 5.851, "standard_error": 0.011, "cells": 4}, "mean_coordination": {"mean": 5.32, "standard_error": 0.06, "cells": 6}, "mean_bond_length_angstrom": {"mean": 1.962, "standard_error": 0.006, "cells": 6}, "formation_energy_ev_per_atom": {"mean": -3.396, "standard_error": 0.01, "cells": 6}, "neighbours": {"Al": {"O": {"number": 4.604, "median_distance_angstrom": 1.807}}, "Hf": {"O": {"number": 6.22, "median_distance_angstrom": 2.109}}, "O": {"Al": {"number": 0.57, "median_distance_angstrom": 1.807}, "Hf": {"number": 1.747, "median_distance_angstrom": 2.109}, "Si": {"number": 0.508, "median_distance_angstrom": 1.632}}, "Si": {"O": {"number": 4.02, "median_distance_angstrom": 1.632}}}, "spectrum": {"note": "Near and below the gap it includes the defect states that so fast a quench leaves.", "photon_energy_ev": [4.9, 5.4, 5.9, 6.4, 6.9, 7.4, 7.9, 8.4, 8.9], "epsilon_2": [0.0, 0.002, 0.041, 0.314, 1.061, 2.104, 3.04, 3.379, 3.56]}, "notes_on_the_results": {"remarks": ["HSE06's highest filled and lowest empty levels at Γ, which may be a defect's, lie 5.74, 5.43, 5.48, 5.72 eV apart in the cells. It puts the six levels on each side of the gap 1.15 eV further apart, on average, than r²SCAN does.", "Tauc's line is fitted to the cells' mean r²SCAN spectrum of independent electrons, raised by that much, where α is 30,000 to 200,000 cm⁻¹. α first reaches 10,000 cm⁻¹ at 6.05 eV and 100,000 cm⁻¹ at 6.70 eV.", "The cells' own indices are 1.843, 1.878, 1.880, 1.840, and those cells' mean density is 6.413 g/cm³."]}, "run_times": ["melt and quench on the learned potential PET-MAD-S 1.6 (with VASP's single points, to correct its pressure), 6 runs (98 to 104 atoms): 7,144 to 7,843 s each on 4 vCPUs (AMD EPYC).", "r²SCAN+rVV10 relaxation in VASP, 6 runs (98 to 104 atoms): 262 to 444 s each on 16 vCPUs (AMD EPYC, Intel Xeon).", "r²SCAN response to a field in VASP, 4 runs (98 to 104 atoms): 862 to 2,212 s each on 16 vCPUs (AMD EPYC).", "r²SCAN+rVV10 force constants in VASP, 4 runs (98 to 104 atoms): 437 to 877 s each on 16 vCPUs (AMD EPYC).", "r²SCAN+rVV10 elastic constants in VASP, 6 runs (98 to 104 atoms): 716 to 1,465 s each on 16 vCPUs (AMD EPYC, Intel Xeon).", "HSE06 levels in VASP, 4 runs (98 to 104 atoms): 113 to 234 s each on 16 vCPUs (AMD EPYC, Intel Xeon).", "r²SCAN optical spectrum in VASP, 4 runs (98 to 104 atoms): 467 to 916 s each on 16 vCPUs (AMD EPYC)."]}